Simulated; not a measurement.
{"formula": "LiSH", "space_group": "Pmc2_1", "property": "Bader charges", "method": {"name": "r²SCAN, with Bader's analysis of the density", "program": "our DFT code", "known_error": "In our tests on over 100 crystals, our DFT code's and VASP's mean charges of an element differed by 0.01 e in the median, and by about 0.3 e at most, in perchlorates, where our DFT code's match a calculation with all the electrons."}, "notes": ["A Bader charge is not an oxidation state: in a salt it's usually smaller, and in an alloy it also counts how the atoms share the space.", "Our own script averages the atoms' charges, and gives any maximum of the density on a bond between two like atoms of a non-metal or metalloid to those atoms.", "The remaining notes are on the crystal's structure and ground state.", "The gap in r²SCAN is typically 20 to 30% too narrow, by our tests."], "structure": {"cell": {"a": 6.113, "b": 3.928, "c": 7.853}, "sites": [["Li", "4c", 0.25, -0.0004, 0], ["H", "2a", 0, 0.375, 0.2496], ["H", "2b", 0.5, 0.4974, 0.3146], ["S", "2a", 0, 0.0328, 0.2491], ["S", "2b", 0.5, 0.5008, 0.4858]], "relaxed_in": "r²SCAN", "starting_structure": "a calculated one from the Alexandria database"}, "values": {"mean_charges_e": {"Li": 0.89, "H": -0.04, "S": -0.85}, "mean_basin_volumes_Å3": {"Li": 3.8, "H": 7.0, "S": 36.3}}, "ground_state": {"method": "r²SCAN", "program": "our DFT code", "energy_above_hull_meV_per_atom": 0, "magnetic_order": "none"}, "run_times": {"this_property": ["Our DFT code, r²SCAN single point with Bader charges (12 atoms, 200 k-points): 15 s on 4 vCPUs (Intel Xeon)."]}}